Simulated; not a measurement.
{"formula": "Na2MnGeO4", "space_group": "Pc", "property": "electronic permittivity and Born charges", "method": {"name": "HSE06 perturbation theory, with the ions held, on the structure from r²SCAN+U (U = 1.7 eV on Mn), in its magnetic order", "program": "dft", "known_error": "In our tests of HSE06 on 15 magnetic insulators, beside four in which it gave no value or didn't finish, the electronic permittivity was typically 6% from the measured one, and no crystal's mean error was much over 10%, except in two compounds of Eu, whose values were 20 and 51% too high."}, "notes": ["The indices and the reflectance, at normal incidence, hold well below the gap and above the vibrations, and the polarisability is by Clausius and Mossotti's relation. A single permittivity is a mean over directions, and the single index and the reflectance follow from the mean electronic permittivity. The principal indices are listed lowest first, and the birefringence is their spread.", "Tensors have x along a and y in the plane of a and b, and a Born tensor is that of the atom at its site's listed position, with a row for each direction of the field. An element's sites are numbered in the structure's order.", "The structure's stability wasn't tested in HSE06.", "The remaining notes are on the crystal's structure and ground state.", "In our tests on oxides of divalent Mn or Ni, the gap in r²SCAN with a U was mostly too narrow, by up to 1.8 eV.", "r²SCAN+U can choose the wrong magnetic order, or give one to a crystal that really has none."], "values": {"electronic_permittivity": 2.75, "refractive_index": 1.66, "principal_refractive_indices": [1.642, 1.661, 1.668], "birefringence": 0.025, "reflectance_below_the_gap": 0.061, "electronic_polarisability_Å3_per_formula_unit": 9.74, "electronic_permittivity_tensor": [[2.76, 0, 0.01], [0, 2.78, 0], [0.01, 0, 2.7]], "born_charges_e": [{"site": "Na1", "mean": 1.08, "tensor": [[1.09, -0.04, 0.01], [0, 1.02, -0.03], [0, 0.01, 1.12]]}, {"site": "Na2", "mean": 1.04, "tensor": [[1.06, 0, -0.04], [0.01, 1.04, -0.04], [0.02, 0.03, 1.03]]}, {"site": "Mn", "mean": 2.05, "tensor": [[2.07, -0.1, 0.2], [0.02, 2.17, 0.17], [-0.18, -0.18, 1.91]]}, {"site": "Ge", "mean": 2.96, "tensor": [[2.97, 0.12, -0.25], [-0.05, 3.01, 0.28], [0.27, -0.21, 2.9]]}, {"site": "O1", "mean": -1.77, "tensor": [[-2.34, 0.15, -0.38], [0.12, -1.3, 0.07], [-0.43, 0.21, -1.66]]}, {"site": "O2", "mean": -1.78, "tensor": [[-2.12, -0.2, 0.51], [-0.15, -1.38, 0.16], [0.47, 0.32, -1.85]]}, {"site": "O3", "mean": -1.79, "tensor": [[-1.36, -0.11, 0.08], [-0.13, -2.38, -0.38], [0.03, -0.48, -1.62]]}, {"site": "O4", "mean": -1.79, "tensor": [[-1.36, -0.04, -0.14], [0.02, -2.18, -0.51], [-0.17, -0.53, -1.83]]}]}, "structure": {"cell": {"a": 5.41, "b": 5.768, "c": 8.92, "beta": 127.16}, "sites": [["Na", "2a", 0, 0.1676, 0], ["Na", "2a", 0.2529, 0.3226, 0.7555], ["Mn", "2a", 0.7383, 0.32, 0.2478], ["Ge", "2a", 0.4872, 0.1813, 0.5021], ["O", "2a", 0.1435, 0.1995, 0.4823], ["O", "2a", 0.4131, 0.3004, 0.2967], ["O", "2a", 0.5941, 0.1125, 0.0217], ["O", "2a", 0.7799, 0.336, 0.7054]], "relaxed_in": "r²SCAN+U (U = 1.7 eV on Mn)", "starting_structure": "a calculated one from the Open Quantum Materials Database"}, "ground_state": {"method": "r²SCAN+U", "program": "dft", "energy_above_hull_meV_per_atom": 0, "magnetic_order": "antiferromagnetic"}, "run_times": {"this_property": ["HSE06 single point (32 atoms, 12 k-points, spin-polarised): 78 s on 16 vCPUs (AMD EPYC).", "HSE06 DFPT permittivity and Born charges with their ground state (32 atoms, 12 k-points, further k-points of its own for the field's response, spin-polarised): 5.8 min on 32 vCPUs (AMD EPYC).", "Together these used 3.4 vCPU-hours."]}}